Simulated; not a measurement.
{"formula": "MgTaRu2", "space_group": "Fm-3m", "property": "relaxed structure and formation energy", "method": {"name": "r²SCAN", "program": "dft", "known_error": "On alloys and other crystals with few anions or none in our tests, it missed measured formation enthalpies by 0.05 eV per atom and volumes by 1.5% on average. Its competing phases and elements may have used any of our builds. Put on one zero, their energies agreed within 0.13 meV per atom in nine of ten, but about one magnetic run in fifty ended in another state."}, "notes": ["A learned potential took the relaxation's first steps, and DFT finished it. No distortion of lower symmetry was looked for, except any that an order of spins or orbitals brings, so the crystal may be unstable against one.", "The values with spin–orbit coupling rest on a further run, with no atom moved. All the others leave it out.", "The hull is built from a list of measured and predicted phases of these elements, in the same method. Most of those were relaxed by a learned potential and then loosely by DFT, which in a few left the potential's cell as it was.", "In our tests the cohesive energies of 22 transition metals missed by 0.4 eV per atom on average, and a compound carries its elements' errors in proportion.", "The states at the Fermi level are averaged over about 0.1 eV.", "The formation energy is relative to hcp Mg, bcc Ta and hcp Ru.", "The relaxed crystal is itself among the listed phases, one from the Materials Project."], "caution": "Some of these results are doubtful; see the notes after them.", "structure": {"cell": {"a": 6.22}, "sites": [["Mg", "4a", 0, 0, 0], ["Ta", "4b", 0.5, 0.5, 0.5], ["Ru", "8c", 0.25, 0.25, 0.25]], "relaxed_in": "r²SCAN", "before_relaxation": {"source": "a calculated one from the Materials Project", "space_group": "Fm-3m", "cell": {"a": 6.227}, "sites": [["Mg", "4a", 0, 0, 0], ["Ta", "4b", 0.5, 0.5, 0.5], ["Ru", "8c", 0.25, 0.25, 0.25]]}}, "values": {"formation_energy_eV_per_atom": -0.385, "energy_above_hull_meV_per_atom": 11, "cohesive_energy_eV_per_atom": 5.95, "band_gap_eV": 0.0, "states_at_fermi_level_per_eV_per_atom": 0.7, "unenhanced_sommerfeld_coefficient_mJ_per_K2_per_mol_of_atoms": 1.64, "density_g_per_cm3": 11.24, "volume_Å3_per_atom": 15.04, "magnetic_order": "none", "formation_energy_with_spin_orbit_eV_per_atom": -0.388, "band_gap_with_spin_orbit_eV": 0.0, "states_at_fermi_level_with_spin_orbit_per_eV_per_atom": 0.71, "dimensions_of_bonding": 3, "is_polar": false, "nearest_neighbours_Å": {"Mg–Ru": 2.69, "Ta–Ru": 2.69}, "neighbours": {"Mg": "8 Ru at 2.69 Å and 6 Ta at 3.11 Å", "Ta": "8 Ru at 2.69 Å and 6 Mg at 3.11 Å", "Ru": "4 Ta at 2.69 Å, 4 Mg at 2.69 Å and 6 Ru at 3.11 Å"}, "lowest_mixture_of_other_formulas": [{"formula": "MgTa2Ru3", "space_group": "P4/mmm", "share_of_atoms": 0.75, "formation_energy_eV_per_atom": -0.479, "structure_is_from": "Alexandria"}, {"formula": "Mg3Ru2", "space_group": "P4_132", "share_of_atoms": 0.208, "formation_energy_eV_per_atom": -0.138, "structure_is_from": "the Materials Project"}, {"formula": "Ru", "share_of_atoms": 0.042}], "energy_above_that_mixture_meV_per_atom": 3}, "notes_on_the_results": {"notes": ["The crystal lies 11 meV per atom above another structure of this formula, one from OQMD in space group P4/mmm. That structure has a formation energy of −0.396 eV per atom and 15.3 Å³ per atom, and is listed with 4 atoms in its primitive cell. On its own mesh of k-points, that structure's gap is zero in r²SCAN.", "No lower state came from starting with parallel or opposed spins."]}, "run_times": {"relaxation_and_ground_state": ["The learned potential PET-MAD, first guess at the structure, which DFT may not use (4 atoms): 15 s on 4 vCPUs (Intel Xeon).", "r²SCAN single point, 9 runs: from 3 s (4 atoms, 8×8×8 k-mesh, spin-polarised, light settings) to 8 s (8 atoms, 256 k-points, spin-polarised, light settings) on 4 vCPUs, summing to 46 s.", "r²SCAN relaxation, 2 runs (4 atoms, 4 steps): 5 s (9×9×9 k-mesh) and 6 s (15×15×15 k-mesh) on 4 vCPUs.", "r²SCAN single point with band energies (4 atoms, 9×9×9 k-mesh, bands at 132 k-points): 8 s on 4 vCPUs (Intel Xeon Platinum 8259CL).", "r²SCAN single point with density of states (4 atoms, 13×13×13 k-mesh): 5 s on 4 vCPUs (AMD EPYC).", "r²SCAN+SOC single point with density of states (4 atoms, 13×13×13 k-mesh): 6 s on 16 vCPUs (Intel Xeon 6975P-C).", "Together these used 7.3 vCPU-minutes."]}}